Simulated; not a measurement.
{"formula": "RbMgAlF6", "space_group": "Imma", "property": "effective masses", "method": {"name": "r²SCAN without spin–orbit coupling or phonons, as the bare bands' conductivity masses, averaged over each edge's carriers at 300 K", "program": "The DFT code and BoltzTraP2 26.3.1", "known_error": "We have no test on bands as narrow as its holes', whose masses depend strongly on the functional, and whose real carriers often hop as small polarons, while in our tests the electrons' masses of 12 semiconductors were 8% off HSE06's."}, "notes": ["A carrier's mass is the harmonic mean over directions.", "The distance to the next band is the least at one k-point, among the states within 0.1 eV of the edge.", "Coordinates of k are in the reciprocal axes of the conventional cell.", "The remaining notes are on the crystal's structure and ground state.", "The gap of a halide in r²SCAN is typically 25 to 35% too narrow, by our tests."], "structure": {"cell": {"a": 6.997, "b": 7.112, "c": 9.945}, "sites": [["Rb", "4e", 0, 0.25, 0.6277], ["Mg", "4a", 0, 0, 0], ["Al", "4c", 0.25, 0.25, 0.25], ["F", "4e", 0, 0.25, 0.302], ["F", "4e", 0, 0.25, 0.9192], ["F", "16j", 0.2061, 0.0709, 0.1276]], "relaxed_in": "r²SCAN", "starting_structure": "a calculated one from the Materials Project"}, "values": {"electron_mass_mₑ": 0.54, "electron_density_of_states_mass_mₑ": 0.54, "effective_density_of_conduction_states_at_300_K_per_cm3": 9.9e+18, "conduction_bottom_at": "Γ", "distance_to_the_next_conduction_band_eV": 2.67, "hole_mass_mₑ": 8.7, "hole_masses_by_direction_mₑ": {"along b": 4.0, "along c": 17, "along a": 30}, "hole_density_of_states_mass_mₑ": 13, "effective_density_of_valence_states_at_300_K_per_cm3": 1.2e+21, "valence_top_at": "near k = (0, 0.6, 0)", "distance_to_the_next_valence_band_eV": 0.0}, "ground_state": {"method": "r²SCAN", "program": "dft", "energy_above_hull_meV_per_atom": 0, "magnetic_order": "none"}, "run_times": {"this_property": ["r²SCAN single point with band energies, 5 runs (18 atoms, 48 k-points): from 8 s (bands at 46 k-points) to 15 s (bands at 320 k-points) on 16 vCPUs (AMD EPYC), summing to 63 s.", "BoltzTraP2, band interpolation and Boltzmann transport (18 atoms, 7 bands, 475 irreducible k-points): 6 s on 4 vCPUs (AMD EPYC).", "Together these used 17 vCPU-minutes."]}}